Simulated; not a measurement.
{"formula": "YMgCo", "space_group": "Cmcm", "property": "altermagnetism and spin splitting", "method": {"name": "r²SCAN", "program": "dft", "known_error": "Its classing of a given order agreed with a second analysis for all 137 antiferromagnets in our tests, so it is as sure as the calculated order and structure."}, "notes": ["The remaining notes are on the crystal's structure and ground state.", "r²SCAN puts the magnetic metals Cr, Fe and Co too low in energy beside many of their compounds, so one that has been made can seem unstable, most of all where that element is among its competing phases.", "r²SCAN can give a metal moments that are too large, or that the real one lacks, and can choose the wrong order."], "structure": {"cell": {"a": 3.947, "b": 17.55, "c": 3.808}, "sites": [["Y", "4c", 0, 0.0888, 0.25], ["Mg", "4c", 0, 0.2969, 0.25], ["Co", "4c", 0, 0.4671, 0.25]], "relaxed_in": "r²SCAN", "starting_structure": "a calculated one from the Alexandria database"}, "values": {"is_altermagnet": false, "largest_spin_moment_within_a_sphere_μB": 1.51}, "ground_state": {"method": "r²SCAN", "program": "dft", "energy_above_hull_meV_per_atom": 14, "magnetic_order": "antiferromagnetic"}, "notes_on_the_results": {"notes": ["In the calculated order, spins are parallel out to 3.81 Å, and opposed in all of the Co–Co pairs at 3.95 Å and in all at 4.53 Å. The real crystal's pattern can be another.", "It isn't an altermagnet, since a translation takes one spin's atoms to the other's, which makes the two spins' bands the same at every k-point. None of the orders that were searched is one."]}}